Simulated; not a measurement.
{"formula": "CaPdP2O7", "space_group": "Imma", "property": "effective masses", "method": {"name": "r²SCAN without spin–orbit coupling or phonons, as the bare bands' conductivity masses, averaged over each edge's carriers at 300 K", "program": "The DFT code and BoltzTraP2 26.3.1"}, "notes": ["A carrier's mass is the harmonic mean over directions.", "The distance to the next band is the least at one k-point, among the states within 0.1 eV of the edge.", "Values are capped at 50 mₑ. A heavier mass is only rough, and the interpolation's noise can make it far too light.", "Coordinates of k are in the reciprocal axes of the conventional cell."], "caution": "Some of these results are doubtful; see the notes after them.", "structure": {"cell": {"a": 5.874, "b": 12.962, "c": 7.26}, "sites": [["Ca", "4a", 0, 0, 0], ["Pd", "4c", 0.25, 0.25, 0.25], ["P", "8h", 0, 0.1398, 0.5616], ["O", "4e", 0, 0.25, 0.6633], ["O", "8h", 0, 0.0574, 0.7031], ["O", "16j", 0.2191, 0.1374, 0.4434]], "relaxed_in": "r²SCAN", "starting_structure": "a calculated one from the Materials Cloud three-dimensional crystals database, as copied in the data set Massive Atomic Diversity"}, "values": {"electron_mass_mₑ": 4.7, "electron_masses_by_direction_mₑ": {"along a": 3.1, "along c": 3.2, "along b": "over 50"}, "electron_density_of_states_mass_mₑ": 6.6, "effective_density_of_conduction_states_at_300_K_per_cm3": 4.3e+20, "conduction_bottom_at": "zone-boundary point k = (0, 0.5, 0.5)", "distance_to_the_next_conduction_band_eV": 0.21, "hole_mass_mₑ": 0.94, "hole_masses_by_direction_mₑ": {"along a": 0.32, "along c": "over 50", "along b": "over 50"}, "hole_density_of_states_mass_mₑ": 5.7, "effective_density_of_valence_states_at_300_K_per_cm3": 3.4e+20, "valence_top_at": "zone-boundary point k = (0, 1, 0)", "distance_to_the_next_valence_band_eV": 1.13}, "ground_state": {"method": "r²SCAN", "program": "dft", "energy_above_hull_meV_per_atom": 0, "magnetic_order": "none"}, "notes_on_the_results": {"notes": ["Electrons, whose edge lies at the zone-boundary point k = (0, 0.5, 0.5): 3.15 mₑ along a, 3.20 along c and 99 along b, with a harmonic mean of 4.69. Their density-of-states mass, with all bands and valleys, is 6.64 mₑ. At the edge's own wavevector, the next band lies 0.41 eV higher. Among the states within 0.1 eV of the edge, that vertical distance falls to about 0.21 eV.", "Holes, whose edge lies at the zone-boundary point k = (0, 1, 0): 0.32 mₑ along a, 250 along c and 400 along b, with a harmonic mean of 0.94. Their density-of-states mass, with all bands and valleys, is 5.67 mₑ. At the edge's own wavevector, the next band lies 1.27 eV lower. Among the states within 0.1 eV of the edge, that vertical distance falls to about 1.13 eV.", "The gap of these bands, 0.77 eV, is well under HSE06's with spin–orbit coupling, 2.37, so their edges may be other states than the real ones, or have other shapes.", "The remaining notes are on the crystal's structure and ground state.", "In our tests on compounds of Rh, Ir, Pd, Pt or Au with oxygen or a halogen, so narrow a gap in r²SCAN was typically 45 to 65% narrower than HSE06's, which may itself be too wide."], "on_the_method": {"known_error": "We have no test on bands as narrow as its electrons', whose masses depend strongly on the functional, and whose real carriers often hop as small polarons."}}, "run_times": {"this_property": ["r²SCAN single point with band energies, 6 runs (22 atoms, 96 k-points): from 8 s (bands at 48 k-points) to 44 s (bands at 320 k-points) on 16 vCPUs (AMD EPYC), summing to 2.2 min.", "BoltzTraP2, band interpolation and Boltzmann transport (22 atoms, 3 bands, 733 irreducible k-points): 14 s on 4 vCPUs (AMD EPYC).", "Together these used 36 vCPU-minutes."]}}